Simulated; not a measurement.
{"formula": "Cu2SnI4", "space_group": "C2/m", "property": "Mössbauer parameters", "of": {"nucleus": "119Sn"}, "method": {"name": "r²SCAN+rVV10", "program": "dft", "known_error": "In our tests its isomer shifts missed 27 measured ones by 0.12 mm/s on average, and its splittings were typically a quarter off, and too large for tin(II)."}, "notes": ["The parameters are for atoms at rest. Velocities are for the γ ray of 23.87 keV. The splitting has the sign of eQVzz, for the excited level's tabulated quadrupole moment Q of −132 mb (Stone, IAEA, INDC(NDS)-0833, 2021).", "The isomer shift is against CaSnO₃ or SnO₂, from the density at the nucleus by a straight line that is fitted to the measured shifts of 27 sites. How well it ranks similar crystals hasn't been tested.", "Spin–orbit coupling is left out, which can move the gradients at and beside Sn and I. In our tests it moved some heavy elements' by next to nothing, and Bi's in Bi₂Se₃ by over half.", "The remaining notes are on the crystal's structure and ground state.", "r²SCAN binds monovalent Cu in halides too weakly against divalent Cu and the metal, by 0.3 to 0.5 eV for each Cu atom in our tests against measurement. So it makes the real CuCl, CuBr and CuI unstable, and halides with less Cu too stable.", "r²SCAN+rVV10 puts Cu's and Ag's filled d levels too high, so such a compound's gap is typically 1 to 2 eV too narrow, and can close."], "structure": {"cell": {"a": 14.452, "b": 4.315, "c": 7.603, "beta": 98.45}, "sites": [["Cu", "4i", 0.4075, 0, 0.4596], ["Sn", "2a", 0, 0, 0], ["I", "4i", 0.1243, 0, 0.3822], ["I", "4i", 0.364, 0, 0.1244]], "relaxed_in": "r²SCAN+rVV10", "starting_structure": "a calculated one from the Alexandria database"}, "values": {"sites": {"Sn": {"isomer_shift_mm_per_s": 4.04, "quadrupole_splitting_mm_per_s": -0.1, "Vzz_1e21_V_per_m2": 1.22, "asymmetry": 0.11, "Vzz_axis": "towards a neighbouring I"}}}, "ground_state": {"method": "r²SCAN+rVV10", "program": "dft", "energy_above_hull_meV_per_atom": 59, "magnetic_order": "none"}, "notes_on_the_results": {"notes": ["By Löwdin's projections, Sn's valence shell holds 1.98 s and 1.71 p electrons, of which the p orbital along the axis of Vzz holds 0.57 electrons, and the two across it 0.57 each on average. These counts move charge from anions to cations, so they compare only between sites with like neighbours, and to about 0.03 electron. In our tests an imbalance of under 0.2 electron followed the gradient poorly. In a few test crystals an s electron was worth about +3.6 mm/s of shift, and a p electron −0.4."]}, "run_times": {"this_property": ["r²SCAN+rVV10 single point with electric field gradients (7 atoms, 160 k-points): 46 s on 4 vCPUs (Intel Xeon).", "r²SCAN+rVV10 single point (7 atoms, 160 k-points): 58 s on 4 vCPUs (Intel Xeon).", "Together these used 6.9 vCPU-minutes."]}}